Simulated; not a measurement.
{"formula": "SrCaRu2O8", "space_group": "P-3m1", "property": "magnetic ground state among collinear orders", "method": {"name": "r²SCAN", "program": "dft", "known_error": "On insulators without a U in our tests, it told rightly whether a magnet has a net moment or is an antiferromagnet in 124 of 135, missed measured ordered moments by 0.4 μB on average, and gave an order to 9 of 22 that really have none. Its competing phases and elements may have used any of our builds. Put on one zero, their energies agreed within 0.13 meV per atom in nine of ten, but about one magnetic run in fifty ended in another state."}, "notes": ["The moments are spins alone, and a site's is that within a sphere whose radius is about 0.4 of its atom's shortest bond. That holds only a third to three quarters of a 4d or 5d ion's spin.", "A label such as O1 counts that element's sites, in the structure's order."], "caution": "Some of these results are doubtful; see the notes after them.", "structure": {"cell": {"a": 5.808, "c": 7.255}, "sites": [["Sr", "1a", 0, 0, 0], ["Ca", "1b", 0, 0, 0.5], ["Ru", "2d", "1/3", "2/3", 0.2065], ["O", "2d", "1/3", "2/3", 0.9658], ["O", "6i", 0.1643, 0.8357, 0.2762]], "relaxed_in": "r²SCAN", "starting_structure": "a calculated one from the Alexandria database"}, "values": {"magnetic_order": "antiferromagnetic", "kind_of_order_is_decided_in_this_method": true, "net_moment_μB_per_formula_unit": 0.0, "site_moments_μB": {"Ru": [0.78, -0.78], "O1": [0.26, -0.26], "O2": [0.14, -0.14]}, "list_of_orders": [{"order": "the ground state's order (spins opposed in 1/3 of the Ru–Ru pairs at 4.50 Å and 1/3 at 5.42 Å)", "energy_meV_per_magnetic_atom": -6.8}, {"order": "spins opposed in 1/3 of the Ru–Ru pairs at 4.50 Å and 2/3 at 5.42 Å", "energy_meV_per_magnetic_atom": -6.7}, {"order": "spins opposed in 2/3 of the Ru–Ru pairs at 4.50 Å and 1/3 at 5.42 Å", "energy_meV_per_magnetic_atom": -5.9}, {"order": "spins opposed in 2/3 of the Ru–Ru pairs at 4.50 Å and 2/3 at 5.42 Å", "energy_meV_per_magnetic_atom": -5.9}, {"order": "spins opposed in all of the Ru–Ru pairs at 4.50 Å and all at 5.42 Å", "energy_meV_per_magnetic_atom": -4.4}, {"order": "parallel spins", "energy_meV_per_magnetic_atom": 0}]}, "ground_state": {"method": "r²SCAN", "program": "dft", "energy_above_hull_meV_per_atom": 104}, "notes_on_the_results": {"notes": ["By their coarse meshes of k-points, the list's energies can be several meV off.", "Spins are opposed in 1/3 of the Ru–Ru pairs at 4.50 Å and in 1/3 at 5.42 Å. The spins form (100) layers 1.7 to 3.4 Å apart, two up and two down.", "This is the lowest state found from nine collinear starts. The list's distances and energies, per Ru, are from rougher runs with fewer k-points, on the structure relaxed from parallel spins. With the full k-points, and relaxed only where that promised a gain, this state lies 6.7 meV per Ru below parallel spins. Relaxing this order promised next to no gain, so its structure is the one to which the parallel start relaxed. The list leaves out further states, from −3.4 up.", "Without a U, the gap in r²SCAN of a compound with moments on an open d shell can be several times too narrow.", "The ground state leaves out spin–orbit coupling, which is strong on Ru, and can change or remove the moments, and with them the order and any gap."]}}